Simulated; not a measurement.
{"formula": "Hf3In", "space_group": "I4/mmm", "property": "electric field gradients and quadrupole couplings", "method": {"name": "r²SCAN", "program": "dft", "known_error": "In our tests on 74 crystals, 83 quadrupole couplings of various elements lay typically 10% from the measured ones, and within 25% four times in five, though small ones can be far off."}, "notes": ["The gradients are for atoms at rest. Vzz is the tensor's principal value of largest size. A coupling is the size of eQVzz/h, for the isotope's tabulated quadrupole moment Q (Stone, IAEA, INDC(NDS)-0833, 2021). A site's number counts its element's sites in the structure's order.", "Spin–orbit coupling is left out, which can move the gradients at and beside Hf and In. In our tests it moved some heavy elements' by next to nothing, and Bi's in Bi₂Se₃ by over half."], "caution": "Some of these results are doubtful; see the notes after them.", "structure": {"cell": {"a": 4.315, "c": 9.355}, "sites": [["Hf", "2a", 0, 0, 0], ["Hf", "4d", 0, 0.5, 0.25], ["In", "2b", 0, 0, 0.5]], "relaxed_in": "r²SCAN", "starting_structure": "a calculated one from the Alexandria database"}, "values": {"sites": {"Hf1": {"Vzz_1e21_V_per_m2": -34.4, "asymmetry": 0.0, "isotope": "177Hf", "quadrupole_coupling_size_MHz": 2801, "highest_NQR_line_MHz": 600}, "Hf2": {"Vzz_1e21_V_per_m2": 4.93, "asymmetry": 0.0, "isotope": "177Hf", "quadrupole_coupling_size_MHz": 402, "highest_NQR_line_MHz": 86.1}, "In": {"Vzz_1e21_V_per_m2": 2.79, "asymmetry": 0.0, "Vzz_axis": "along c", "isotope": "115In", "quadrupole_coupling_size_MHz": 52.1, "highest_NQR_line_MHz": 8.69}}}, "ground_state": {"method": "r²SCAN", "program": "dft", "energy_above_hull_meV_per_atom": 0, "magnetic_order": "none"}, "notes_on_the_results": {"notes": ["By Löwdin's projections, In's p orbital along the axis of Vzz holds 0.90 electrons, and the two across it 0.88 each on average. These counts move charge from anions to cations, so they compare only between sites with like neighbours, and to about 0.03 electron. In our tests an imbalance of under 0.2 electron followed the gradient poorly.", "At Hf1 and Hf2, a coarser mesh of k-points may change the gradient by up to a quarter, or by 0.04 × 10²¹ V/m² where it is small."]}, "run_times": {"this_property": ["r²SCAN single point with electric field gradients (4 atoms, 12,348 k-points): 21 s on 16 vCPUs (AMD EPYC).", "r²SCAN single point with electric field gradients (4 atoms, 4,800 k-points): 32 s on 4 vCPUs (AMD EPYC).", "r²SCAN single point (4 atoms, 3,087 k-points): 36 s on 4 vCPUs (AMD EPYC).", "Together these used 10 vCPU-minutes."]}}